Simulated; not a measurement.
{"material": "Ir(001) on MoSi₂(001) (molybdenum disilicide structure)", "family": "metal films on ceramics with which they would react", "design": {"metal": "Ir(001)", "substrate": "MoSi2(001)"}, "interface": "Ir(001) on MoSi₂(001) (molybdenum disilicide structure)", "metal_structure": "fcc", "model": "A clean film on a clean face, at 0 K. It is strained to a common cell with at least six of its atoms to a layer, and never to a smaller one or a multiple of that, even where the two lattices match, so it usually meets the face at many different sites. The work of adhesion is the work to part them, or twice the metal's surface energy if that is less. The contact angle follows from it by the Young–Dupré equation.", "method": "r²SCAN+rVV10 with PAW at 450 eV, in the DFT code. The learned potential PET-MAD searched for the face's reconstruction and the film's placing, and DFT relaxed the lowest that it found, with the ceramic's lower half held and the film's outer layers rigid. There is no dipole correction. Each material's crystal and surface energy, and an insulator's band edges, were calculated once beforehand, and aren't among this design's timed runs.", "check_against_measurements": {"summary": "This method failed its check. On 45 pairs that would react, changes in the work of adhesion were 1.3 J/m² from those of liquid drops, mostly read at second hand, where 0.45 was allowed and predicting none gives 0.94. Under half of the large changes had the right sign. The drops' works were divided by 0.78, for temperature. A real drop lies on the products of its reaction, while this film lies on the unreacted crystal. The angle was not scored, and the height and any barrier are unchecked.", "properties": {}}, "work_of_adhesion_J_per_m2": 5.53, "work_to_part_J_per_m2": 5.53, "work_to_part_before_sides_relax_J_per_m2": 6.31, "work_to_part_by_PET_MAD_J_per_m2": 4.3, "given_back_as_sides_relax_J_per_m2": {"film": 0.46, "ceramic": 0.32}, "contact_angle_degrees": 56, "metal_surface_energy_J_per_m2": 3.55, "ceramic_surface_energy_mean_of_both_faces_J_per_m2": 2.74, "first_layer_above_highest_ceramic_atom_angstrom": 1.63, "first_layer_to_nearest_ceramic_atom": {"Ir–Si": {"least_angstrom": 2.23, "mean_angstrom": 2.32, "film_atoms": 13, "film_atoms_near_the_least": 13, "near_means_within_angstrom": 0.35}, "Ir–Mo": {"least_angstrom": 3.08, "mean_angstrom": 3.35, "film_atoms": 13, "film_atoms_near_the_least": 8, "near_means_within_angstrom": 0.35}}, "in_the_top_angstrom_of_a_cell_of_the_bare_face": "1 Si", "area_angstrom2": 92.0, "film_principal_strains": [-0.019, -0.019], "angle_as_laid_between_film_shortest_in_plane_bond_and_face_shortest_repeat_degrees": 33.7, "k_mesh": [3, 3, 1], "crystals": ["MoSi₂ is indexed in I4/mmm, with a = 3.197 Å, c = 7.811 Å, as DFT relaxed it. It started from the Crystallography Open Database's entry 1010282, which PET-MAD relaxed first."], "structure_relaxed_by_PET_MAD": {"cell_angstrom": [[9.59, 0.0, 0.0], [0.0, 9.59, 0.0], [0.0, 0.0, 28.95]], "elements": ["Si", "Si", "Si", "Si", "Si", "Si", "Si", "Si", "Si", "Mo", "Mo", "Mo", "Mo", "Mo", "Mo", "Mo", "Mo", "Mo", "Si", "Si", "Si", "Si", "Si", "Si", "Si", "Si", "Si", "Si", "Si", "Si", "Si", "Si", "Si", "Si", "Si", "Si", "Mo", "Mo", "Mo", "Mo", "Mo", "Mo", "Mo", "Mo", "Mo", "Si", "Si", "Si", "Si", "Si", "Si", "Si", "Si", "Si", "Si", "Si", "Si", "Si", "Si", "Si", "Si", "Si", "Si", "Mo", "Mo", "Mo", "Mo", "Mo", "Mo", "Mo", "Mo", "Mo", "Si", "Si", "Si", "Si", "Si", "Si", "Si", "Si", "Si", "Ir", "Ir", "Ir", "Ir", "Ir", "Ir", "Ir", "Ir", "Ir", "Ir", "Ir", "Ir", "Ir", "Ir", "Ir", "Ir", "Ir", "Ir", "Ir", "Ir", "Ir", "Ir", "Ir", "Ir", "Ir", "Ir", "Ir", "Ir", "Ir", "Ir", "Ir", "Ir", "Ir", "Ir", "Ir", "Ir", "Ir", "Ir", "Ir", "Ir", "Ir", "Ir", "Ir", "Ir", "Ir", "Ir", "Ir", "Ir", "Ir", "Ir", "Ir", "Ir"], "positions_angstrom": [[1.598, 1.599, 5.5], [1.598, 4.795, 5.5], [1.598, 7.992, 5.5], [4.795, 1.599, 5.5], [4.795, 4.795, 5.5], [4.795, 7.992, 5.5], [7.992, 1.599, 5.5], [7.992, 4.795, 5.5], [7.992, 7.992, 5.5], [0.0, 0.0, 6.724], [0.0, 3.197, 6.724], [0.0, 6.394, 6.724], [3.197, 0.0, 6.724], [3.197, 3.197, 6.724], [3.197, 6.394, 6.724], [6.394, 0.0, 6.724], [6.394, 3.197, 6.724], [6.394, 6.394, 6.724], [1.599, 1.599, 8.0], [1.599, 4.795, 8.0], [1.599, 7.992, 8.0], [4.795, 1.599, 8.0], [4.795, 4.795, 8.0], [4.795, 7.992, 8.0], [7.992, 1.599, 8.0], [7.992, 4.795, 8.0], [7.992, 7.992, 8.0], [0.0, 0.0, 9.302], [0.0, 3.197, 9.302], [0.0, 6.394, 9.302], [3.197, 0.0, 9.302], [3.197, 3.197, 9.302], [3.197, 6.394, 9.302], [6.394, 0.0, 9.302], [6.394, 3.197, 9.302], [6.394, 6.394, 9.302], [1.598, 1.598, 10.603], [1.598, 4.795, 10.603], [1.598, 7.992, 10.603], [4.795, 1.598, 10.603], [4.795, 4.795, 10.603], [4.795, 7.992, 10.603], [7.992, 1.598, 10.603], [7.992, 4.795, 10.603], [7.992, 7.992, 10.603], [-0.0, 0.002, 11.947], [-0.002, 3.18, 11.913], [0.002, 6.413, 11.912], [3.179, 0.003, 11.913], [3.185, 3.183, 11.882], [3.182, 6.406, 11.881], [6.411, -0.002, 11.912], [6.408, 3.185, 11.881], [6.405, 6.41, 11.881], [1.572, 1.569, 13.304], [1.573, 4.778, 13.193], [1.569, 8.021, 13.301], [4.81, 1.572, 13.193], [4.795, 4.795, 13.132], [4.778, 8.018, 13.193], [8.021, 1.571, 13.303], [8.017, 4.811, 13.193], [8.02, 8.022, 13.304], [-0.001, 0.001, 14.613], [-0.01, 3.216, 14.506], [0.011, 6.378, 14.505], [3.213, 0.009, 14.505], [3.206, 3.2, 14.404], [3.199, 6.384, 14.402], [6.374, -0.011, 14.505], [6.388, 3.206, 14.402], [6.382, 6.39, 14.402], [1.637, 1.979, 15.944], [1.746, 4.83, 15.699], [1.963, 7.942, 15.934], [4.759, 1.742, 15.7], [4.796, 4.797, 15.606], [4.832, 7.847, 15.7], [7.611, 1.635, 15.942], [7.845, 4.752, 15.699], [7.95, 7.602, 15.95], [9.325, 1.873, 17.467], [3.341, 2.617, 17.476], [1.106, 4.058, 17.765], [6.959, 3.337, 17.473], [4.791, 4.789, 17.851], [2.622, 6.242, 17.471], [0.258, 7.703, 17.483], [8.474, 5.519, 17.768], [6.242, 6.957, 17.473], [4.059, 8.474, 17.77], [1.874, 0.249, 17.453], [7.707, 9.323, 17.464], [5.522, 1.103, 17.77], [-0.006, -0.006, 19.46], [3.646, 0.753, 19.573], [1.475, 2.193, 19.617], [7.386, 1.474, 19.617], [5.172, 2.934, 19.617], [2.934, 4.406, 19.613], [0.752, 5.93, 19.575], [8.827, 3.645, 19.573], [6.645, 5.17, 19.615], [4.407, 6.644, 19.615], [2.193, 8.105, 19.616], [8.103, 7.386, 19.619], [5.932, 8.824, 19.575], [9.217, 1.839, 21.533], [3.315, 2.576, 21.533], [1.102, 4.052, 21.533], [7.004, 3.314, 21.533], [4.791, 4.789, 21.533], [2.578, 6.265, 21.533], [0.365, 7.74, 21.533], [8.479, 5.527, 21.533], [6.266, 7.002, 21.533], [4.053, 8.478, 21.533], [1.84, 0.363, 21.533], [7.742, 9.216, 21.533], [5.528, 1.101, 21.533], [-0.004, -0.006, 23.45], [3.684, 0.732, 23.45], [1.471, 2.208, 23.45], [7.373, 1.47, 23.45], [5.16, 2.945, 23.45], [2.946, 4.421, 23.45], [0.733, 5.896, 23.45], [8.848, 3.683, 23.45], [6.635, 5.158, 23.45], [4.422, 6.634, 23.45], [2.209, 8.109, 23.45], [8.11, 7.371, 23.45], [5.897, 8.847, 23.45]]}, "structure_relaxed_by_DFT": {"cell_angstrom": [[9.59, 0.0, 0.0], [0.0, 9.59, 0.0], [0.0, 0.0, 28.95]], "elements": ["Si", "Si", "Si", "Si", "Si", "Si", "Si", "Si", "Si", "Mo", "Mo", "Mo", "Mo", "Mo", "Mo", "Mo", "Mo", "Mo", "Si", "Si", "Si", "Si", "Si", "Si", "Si", "Si", "Si", "Si", "Si", "Si", "Si", "Si", "Si", "Si", "Si", "Si", "Mo", "Mo", "Mo", "Mo", "Mo", "Mo", "Mo", "Mo", "Mo", "Si", "Si", "Si", "Si", "Si", "Si", "Si", "Si", "Si", "Si", "Si", "Si", "Si", "Si", "Si", "Si", "Si", "Si", "Mo", "Mo", "Mo", "Mo", "Mo", "Mo", "Mo", "Mo", "Mo", "Si", "Si", "Si", "Si", "Si", "Si", "Si", "Si", "Si", "Ir", "Ir", "Ir", "Ir", "Ir", "Ir", "Ir", "Ir", "Ir", "Ir", "Ir", "Ir", "Ir", "Ir", "Ir", "Ir", "Ir", "Ir", "Ir", "Ir", "Ir", "Ir", "Ir", "Ir", "Ir", "Ir", "Ir", "Ir", "Ir", "Ir", "Ir", "Ir", "Ir", "Ir", "Ir", "Ir", "Ir", "Ir", "Ir", "Ir", "Ir", "Ir", "Ir", "Ir", "Ir", "Ir", "Ir", "Ir", "Ir", "Ir", "Ir", "Ir"], "positions_angstrom": [[1.598, 1.599, 5.5], [1.598, 4.795, 5.5], [1.598, 7.992, 5.5], [4.795, 1.599, 5.5], [4.795, 4.795, 5.5], [4.795, 7.992, 5.5], [7.992, 1.599, 5.5], [7.992, 4.795, 5.5], [7.992, 7.992, 5.5], [0.0, 0.0, 6.724], [0.0, 3.197, 6.724], [0.0, 6.394, 6.724], [3.197, 0.0, 6.724], [3.197, 3.197, 6.724], [3.197, 6.394, 6.724], [6.394, 0.0, 6.724], [6.394, 3.197, 6.724], [6.394, 6.394, 6.724], [1.599, 1.599, 8.0], [1.599, 4.795, 8.0], [1.599, 7.992, 8.0], [4.795, 1.599, 8.0], [4.795, 4.795, 8.0], [4.795, 7.992, 8.0], [7.992, 1.599, 8.0], [7.992, 4.795, 8.0], [7.992, 7.992, 8.0], [0.0, 0.0, 9.302], [0.0, 3.197, 9.302], [0.0, 6.394, 9.302], [3.197, 0.0, 9.302], [3.197, 3.197, 9.302], [3.197, 6.394, 9.302], [6.394, 0.0, 9.302], [6.394, 3.197, 9.302], [6.394, 6.394, 9.302], [1.598, 1.598, 10.603], [1.598, 4.795, 10.603], [1.598, 7.992, 10.603], [4.795, 1.598, 10.603], [4.795, 4.795, 10.603], [4.795, 7.992, 10.603], [7.992, 1.598, 10.603], [7.992, 4.795, 10.603], [7.992, 7.992, 10.603], [-0.0, -0.0, 11.932], [-0.006, 3.182, 11.913], [0.006, 6.408, 11.913], [3.182, 0.006, 11.913], [3.185, 3.183, 11.884], [3.184, 6.405, 11.884], [6.408, -0.006, 11.913], [6.406, 3.185, 11.884], [6.405, 6.406, 11.884], [1.574, 1.552, 13.305], [1.573, 4.766, 13.194], [1.552, 8.016, 13.303], [4.824, 1.572, 13.194], [4.795, 4.794, 13.144], [4.766, 8.017, 13.194], [8.038, 1.574, 13.305], [8.017, 4.824, 13.194], [8.017, 8.038, 13.306], [0.001, -0.0, 14.717], [-0.014, 3.213, 14.512], [0.014, 6.376, 14.512], [3.214, 0.012, 14.51], [3.211, 3.197, 14.434], [3.198, 6.379, 14.433], [6.376, -0.014, 14.512], [6.392, 3.21, 14.434], [6.38, 6.392, 14.434], [1.614, 1.995, 15.951], [1.704, 4.835, 15.678], [1.987, 7.971, 15.944], [4.753, 1.703, 15.679], [4.796, 4.796, 15.614], [4.834, 7.886, 15.678], [7.598, 1.614, 15.949], [7.886, 4.753, 15.678], [7.976, 7.589, 15.954], [9.311, 1.867, 17.479], [3.339, 2.623, 17.466], [1.104, 4.058, 17.745], [6.962, 3.338, 17.462], [4.793, 4.792, 17.84], [2.626, 6.249, 17.462], [0.279, 7.717, 17.479], [8.481, 5.527, 17.746], [6.247, 6.962, 17.464], [4.058, 8.484, 17.746], [1.866, 0.272, 17.463], [7.722, 9.31, 17.472], [5.529, 1.103, 17.746], [-0.001, -0.001, 19.48], [3.658, 0.752, 19.549], [1.479, 2.201, 19.591], [7.386, 1.478, 19.59], [5.176, 2.94, 19.587], [2.94, 4.411, 19.587], [0.751, 5.929, 19.548], [8.836, 3.658, 19.549], [6.646, 5.175, 19.588], [4.411, 6.646, 19.587], [2.2, 8.109, 19.589], [8.108, 7.386, 19.59], [5.928, 8.835, 19.549], [9.219, 1.842, 21.513], [3.318, 2.58, 21.513], [1.104, 4.055, 21.513], [7.006, 3.318, 21.513], [4.793, 4.793, 21.513], [2.58, 6.268, 21.513], [0.367, 7.744, 21.513], [8.482, 5.531, 21.513], [6.268, 7.006, 21.513], [4.055, 8.482, 21.513], [1.842, 0.367, 21.513], [7.744, 9.219, 21.513], [5.531, 1.104, 21.513], [-0.002, -0.002, 23.43], [3.686, 0.736, 23.43], [1.473, 2.211, 23.43], [7.375, 1.473, 23.43], [5.162, 2.949, 23.43], [2.949, 4.424, 23.43], [0.736, 5.9, 23.43], [8.85, 3.686, 23.43], [6.637, 5.162, 23.43], [4.424, 6.637, 23.43], [2.211, 8.113, 23.43], [8.113, 7.375, 23.43], [5.9, 8.85, 23.43]]}, "notes_on_the_results": {"warnings": ["The ceramic's top, from which the height is taken, is at its highest Si, and 0.26 Å above the bare face's. Of the atoms in its outer 1 Å, 4 of 9 Si have risen by 0.25 to 0.26 Å and 1 of 1 Mo has risen by 0.23 Å. The rest have kept their heights within 0.1 Å.", "By PET-MAD's energies of known phases, these two would react, by 0.37 eV an atom. This is their contact before any new phase has grown."]}, "run_times": ["search of a film's placings with PET-MAD (133 atoms): 98 s on 16 vCPUs (AMD EPYC).", "r²SCAN+rVV10 relaxation of a slab, 5 runs (52 to 133 atoms): 52 to 855 s each on 16 vCPUs (AMD EPYC, Intel Xeon)."]}